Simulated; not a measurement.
{"formula": "Li2NiW2O8", "space_group": "P-1", "property": "lattice thermal conductivity", "of": {"temperature_K": 300}, "method": {"name": "the phonons' Boltzmann equation with three-phonon, four-phonon and isotope scattering but none by spins, and wave-like tunnelling between branches, on forces from r²SCAN+U", "program": "The DFT code, phono3py 4.13 and FourPhonon 1.3, with our own scripts for the force constants", "known_error": "In our test of r²SCAN near 300 K on 44 crystals that are bonded in three dimensions, it lay typically 13% above single crystals' measured values and 50% above polycrystals', and one in ten was off by a factor of 2. None of those was a metal or a magnet, or held hydrogen."}, "notes": ["The conductivity is a mean over directions, for the perfect lattice as it is at 0 K, whether or not that survives to this temperature.", "The force constants were fitted to the forces in 70 randomly displaced supercells, with Born charges found by perturbation theory with PBEsol+U, on the crystal as relaxed in that, with a U of 6.2 eV on Ni and 6.2 eV on W.", "The forces are those of the antiferromagnetic state that was calculated, at 0 K. Heat that the spins carry is left out, and so is their scattering of phonons. That scattering would lower the lattice's part, above all where the spins are disordered. In our test at 300 K, MnF₂, MnO and MnTe, and NiO and Fe₂O₃ with a U, came out at 0.7 to 1.4 times their measured conductivities, but Cr₂O₃ at 3.4 times.", "The strongest bonds set the cubic forces' share, which says little of a loosely held atom.", "The carriers' medians are weighted by the heat that each mode carries, and that of the free path needn't be the product of the other two. These medians follow whichever modes still carry the heat, so more scattering can raise them.", "Branches are counted from the lowest at each wavevector.", "The phonons' mesh has 567 wavevectors, and a listed mode's share of the heat is that of all its equivalent wavevectors together. The modes nearest Γ also stand for the longer waves that the mesh misses, so their shares, and those of the lowest frequencies, depend on the mesh.", "Tunnelling between branches is in the conductivity, and is left out of the shares of the heat and of the medians.", "The heat capacity and the diffusivity too are the vibrations' alone.", "Wavevectors q are in the reciprocal axes of the conventional cell.", "The values leave out spin–orbit coupling.", "The remaining notes are on the crystal's structure and ground state.", "In our tests on oxides of divalent Mn or Ni, the gap in r²SCAN with a U was mostly too narrow, by up to 1.8 eV.", "r²SCAN+U can choose the wrong magnetic order, or give one to a crystal that really has none."], "structure": {"cell": {"a": 4.904, "b": 5.595, "c": 5.825, "alpha": 108.88, "beta": 91.48, "gamma": 115.45}, "sites": [["Li", "2i", 0.4684, 0.9315, 0.2549], ["Ni", "1a", 0, 0, 0], ["W", "2i", 0.2372, 0.4661, 0.6679], ["O", "2i", 0.012, 0.7526, 0.1883], ["O", "2i", 0.0484, 0.7211, 0.6683], ["O", "2i", 0.457, 0.2752, 0.5425], ["O", "2i", 0.466, 0.241, 0.0769]], "relaxed_in": "r²SCAN+U (U = 2.4 eV on Ni and 3 eV on W)", "starting_structure": "a measured one from the Crystallography Open Database"}, "values": {"conductivity_W_per_m_K": 5.7, "conductivity_by_axis_W_per_m_K": {"a": 6.0, "b": 5.4, "c": 5.2}, "principal_conductivities_W_per_m_K": [4.9, 5.5, 6.8], "isotopically_pure_conductivity_W_per_m_K": 5.8, "conductivity_in_100_nm_grains_W_per_m_K": 4.1, "conductivity_by_axis_within_one_100_nm_grain_W_per_m_K": {"a": 4.3, "b": 3.9, "c": 3.9}, "frequency_below_which_heat_is_carried_in_100_nm_grains_cm-1": {"50%": 79, "90%": 306}, "percent_of_heat_by_the_lowest_three_branches_in_100_nm_grains": 72, "lattice_thermal_diffusivity_mm2_per_s": 1.9, "isochoric_heat_capacity_MJ_per_m3_K": 2.94, "heat_carriers": {"median_free_path_nm": 30, "median_speed_km_per_s": 2.8, "median_lifetime_ps": 9.7, "percent_of_heat_capacity_that_carries_half_the_heat": 1.0}, "frequency_below_which_heat_is_carried_cm-1": {"50%": 67, "90%": 264}, "percent_of_heat_by_frequency_cm-1": {"0 to 50": 36, "50 to 100": 39, "100 to 150": 8, "150 to 200": 3, "200 to 250": 3, "250 to 300": 3, "300 to 350": 2, "350 to 400": 2, "over 400": 4}, "percent_of_heat_by_branch": {"1": 22, "2": 33, "3": 24, "4": 2, "5": 1, "6": 2, "7 to 39": 16}, "modes_that_carry_the_most_heat": [{"branch": 3, "at": "q = (0, 1/9, 0)", "equivalent_wavevectors": 2, "frequency_cm-1": 45, "speed_km_per_s": 5.5, "lifetime_ps": 28, "percent_of_heat": 2.9}, {"branch": 3, "at": "q = (1/9, −1/9, 0)", "equivalent_wavevectors": 2, "frequency_cm-1": 45, "speed_km_per_s": 5.3, "lifetime_ps": 26, "percent_of_heat": 2.6}, {"branch": 2, "at": "q = (1/9, 0, 0)", "equivalent_wavevectors": 2, "frequency_cm-1": 28, "speed_km_per_s": 3.2, "lifetime_ps": 68, "percent_of_heat": 2.6}, {"branch": 1, "at": "q = (0, 1/9, −1/7)", "equivalent_wavevectors": 2, "frequency_cm-1": 28, "speed_km_per_s": 2.9, "lifetime_ps": 56, "percent_of_heat": 1.8}, {"branch": 1, "at": "q = (1/9, 0, 0)", "equivalent_wavevectors": 2, "frequency_cm-1": 26, "speed_km_per_s": 3.0, "lifetime_ps": 55, "percent_of_heat": 1.8}, {"branch": 3, "at": "q = (1/9, 0, 0)", "equivalent_wavevectors": 2, "frequency_cm-1": 48, "speed_km_per_s": 5.4, "lifetime_ps": 14, "percent_of_heat": 1.5}, {"branch": 3, "at": "q = (0, 1/9, −1/7)", "equivalent_wavevectors": 2, "frequency_cm-1": 50, "speed_km_per_s": 5.0, "lifetime_ps": 14, "percent_of_heat": 1.4}, {"branch": 3, "at": "q = (0, 0, 1/7)", "equivalent_wavevectors": 2, "frequency_cm-1": 46, "speed_km_per_s": 5.0, "lifetime_ps": 14, "percent_of_heat": 1.3}], "heat_capacity_weighted_anharmonic_linewidth_percent_of_frequency": 1.9, "cubic_forces_at_classical_thermal_displacements_percent_of_harmonic": 15, "four_phonon_percent_of_heat_carrying_phonons_scattering": 7, "tunnelling_percent_of_conductivity": 7}, "ground_state": {"method": "r²SCAN+U", "program": "dft", "energy_above_hull_meV_per_atom": 0, "magnetic_order": "antiferromagnetic"}, "notes_on_the_results": {"notes": ["The direction of the lowest principal value lies 36° from the normal to a and b.", "The conductivity would be 7% higher without four-phonon scattering, and unchanged in the relaxation-time approximation.", "Our own correction for the longest sound waves, which phono3py's mesh samples poorly, gives 13% of the conductivity.", "The grains' walls are taken to scatter every phonon. The conductivity in grains includes 0.38 W/(m K) of tunnelling, which was calculated again with the walls' scattering added to the modes' widths. The values by axis within one grain include tunnelling.", "Tunnelling isn't calculated again for the mean values without four-phonon scattering and with one isotope of each element, but is held at 0.37 W/(m K).", "By the fitted force constants, the lowest optical mode at Γ is 113 cm⁻¹, with 88% of its kinetic energy on W; and the lowest mode of the waves that double the cell, at q = (0, 1/2, 0), is 71 cm⁻¹, moving the atoms mostly along a, with 79% of its kinetic energy on W and 20% on O. A mode can be low because its atoms are heavy, so these shares needn't show which atom is held most loosely.", "A separate calculation of its harmonic spectrum, by frozen waves, found no imaginary mode at its own wavevectors."]}, "run_times": {"this_property": ["Drawing of randomly displaced supercells: 3 s on 4 vCPUs (AMD EPYC).", "r²SCAN+U single point, 74 runs (spin-polarised): from 11 s (78 atoms, 4 k-points) to 81 s (130 atoms, 2×2×2 k-mesh) on 16 vCPUs, summing to 45 min.", "PBEsol+U single point (26 atoms, 36 k-points, spin-polarised): 24 s on 4 vCPUs (Intel Xeon Platinum 8259CL).", "PBEsol+U single point (26 atoms, 160 k-points, spin-polarised): 4 s on one H100 GPU.", "PBEsol+U relaxation (26 atoms, 36 k-points, spin-polarised, 7 steps): 11 s on 16 vCPUs (AMD EPYC).", "PBEsol+U single point with band energies (26 atoms, 160 k-points, bands at 144 k-points, spin-polarised): 4.8 min on 4 vCPUs (AMD EPYC 7R43).", "PBEsol+U single point with band energies (26 atoms, 160 k-points, bands at 61 k-points, spin-polarised): 28 s on 16 vCPUs (AMD EPYC).", "PBEsol+U DFPT permittivity and Born charges with their ground state (26 atoms, 36 k-points, further k-points of its own for the field's response, spin-polarised): 62 s on 16 vCPUs (AMD EPYC).", "phono3py and FourPhonon, phonon Boltzmann transport with three-phonon scattering and randomly sampled four-phonon processes, after a fit of force constants to given forces (13 atoms, 567 three-phonon q-points): 7.4 min on 16 vCPUs (AMD EPYC).", "Together these used 15 vCPU-hours and 4 s of an H100."]}}